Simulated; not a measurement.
{"formula": "Cu2CdSiSe4", "space_group": "Pmn2_1", "property": "Seebeck coefficient against doping and temperature", "of": {"carriers": "holes"}, "method": {"name": "Boltzmann equation at a constant relaxation time, on HSE06's bands with spin–orbit coupling, as our own script fitted them to its levels and r²SCAN's", "program": "The DFT code and BoltzTraP2 26.3.1", "known_error": "In our tests on 16 doped crystals with gaps under 1 eV in r²SCAN, it missed 66 measured coefficients by 20 μV/K in the median, and nine in ten by under 70. Our checks add no k-points between the lines that a note describes, so a value can occasionally be off by several times what they show, above all where many bands cross near an edge, as in a supercell."}, "notes": ["Each mass is that of one parabolic band with as many holes and the same conductivity or Seebeck coefficient.", "The values without an axis are for grains of all orientations side by side.", "While one sign of carrier conducts, the coefficient depends on how the relaxation time changes with energy, and not on its length. The second set of values has scattering in proportion to the density of states, which in doped crystals missed measurements by more, nearly always falling short, and sometimes had the wrong sign.", "Doping only moves the Fermi level in the static crystal's bands, which is crude at 10²¹ per cm³. Phonon drag and polarons are left out, and whether the crystal can be so doped or so heated isn't calculated.", "The remaining notes are on the crystal's structure and ground state.", "r²SCAN puts Cu's and Ag's filled d levels too high, so such a compound's gap is typically 0.6 to 1.1 eV too narrow, and can close."], "values": {"net_doping_per_cm3": [1e+18, 1e+19, 1e+20, 1e+21], "seebeck_coefficient_microvolt_per_K": {"300 K": [459, 269, 123, 56], "600 K": [598, 402, 225, 106], "900 K": [684, 487, 298, 145]}, "seebeck_coefficient_with_scattering_by_density_of_states_microvolt_per_K": {"300 K": [375, 188, 53, 22], "600 K": [493, 298, 124, 35], "900 K": [568, 372, 186, 56]}, "seebeck_coefficient_by_axis_microvolt_per_K": {"a": {"300 K": [441, 250, 106, 58], "600 K": [584, 389, 218, 110], "900 K": [679, 482, 296, 146]}, "b": {"300 K": [480, 291, 136, 43], "600 K": [601, 405, 220, 90], "900 K": [675, 477, 286, 134]}, "c": {"300 K": [496, 305, 144, 61], "600 K": [626, 429, 244, 111], "900 K": [702, 505, 312, 150]}}, "conductivity_over_relaxation_time_1e18_per_ohm_m_s": {"300 K": [0.039, 0.37, 3.1, 23], "600 K": [0.03, 0.29, 2.7, 22], "900 K": [0.025, 0.25, 2.4, 20]}, "conductivity_over_relaxation_time_by_axis_1e18_per_ohm_m_s": {"a": {"300 K": [0.07, 0.66, 4.6, 34], "600 K": [0.047, 0.46, 4.1, 33], "900 K": [0.038, 0.37, 3.6, 30]}, "b": {"300 K": [0.025, 0.24, 2.4, 15], "600 K": [0.021, 0.21, 2.0, 14], "900 K": [0.018, 0.18, 1.7, 13]}, "c": {"300 K": [0.021, 0.21, 2.2, 20], "600 K": [0.021, 0.21, 2.1, 19], "900 K": [0.02, 0.2, 1.9, 18]}}, "undoped_seebeck_coefficient_microvolt_per_K": {"900 K": -642}, "undoped_seebeck_coefficient_with_scattering_by_density_of_states_microvolt_per_K": {"900 K": -860}, "undoped_seebeck_coefficient_by_axis_microvolt_per_K": {"a": {"900 K": -550}, "b": {"900 K": -696}, "c": {"900 K": -698}}, "undoped_conductivity_over_relaxation_time_1e18_per_ohm_m_s": {"900 K": 0.00034}, "undoped_conductivity_over_relaxation_time_by_axis_1e18_per_ohm_m_s": {"a": {"900 K": 0.00038}, "b": {"900 K": 0.0003}, "c": {"900 K": 0.00034}}, "undoped_carriers_of_each_sign_per_cm3": {"900 K": 1800000000000000.0}, "fermi_level_below_the_valence_band_top_eV": {"300 K": [-0.07, -0.01, 0.08, 0.26], "600 K": [-0.21, -0.09, 0.04, 0.24], "900 K": [-0.39, -0.21, -0.03, 0.21]}, "conductivity_mass_in_electron_masses": {"300 K": [0.73, 0.76, 0.92, 1.2], "600 K": [0.95, 0.96, 1.0, 1.3], "900 K": [1.1, 1.1, 1.2, 1.4]}, "seebeck_mass_in_electron_masses": {"300 K": [0.77, 0.8, 1.0, 1.9], "600 K": [1.1, 1.1, 1.3, 1.9], "900 K": [1.5, 1.5, 1.6, 1.9]}, "highest_power_factor_over_relaxation_time_1e10_W_per_m_K2_s": {"300 K": 7.0, "600 K": 25, "900 K": 43}, "doping_at_that_power_factor_per_cm3": {"300 K": 1e+21, "600 K": 1e+21, "900 K": 1e+21}, "seebeck_coefficient_at_that_power_factor_microvolt_per_K": {"300 K": 56, "600 K": 106, "900 K": 145}, "with_a_coefficient_of_at_least_100_microvolt_per_K": {"highest_power_factor_over_relaxation_time_1e10_W_per_m_K2_s": {"300 K": 5.2}, "doping_at_that_power_factor_per_cm3": {"300 K": 2e+20}, "seebeck_coefficient_at_that_power_factor_microvolt_per_K": {"300 K": 101}}, "gap_of_these_bands_eV": 1.53}, "structure": {"cell": {"a": 8.016, "b": 6.809, "c": 6.569}, "sites": [["Cu", "4b", 0.2521, 0.1755, 0], ["Cd", "2a", 0, 0.6514, 0.0052], ["Si", "2a", 0, 0.3218, 0.5073], ["Se", "2a", 0, 0.2924, 0.1576], ["Se", "2a", 0, 0.6474, 0.6003], ["Se", "4b", 0.2277, 0.1572, 0.635]], "relaxed_in": "r²SCAN", "starting_structure": "a calculated one from the Materials Project"}, "ground_state": {"method": "r²SCAN", "program": "dft", "energy_above_hull_meV_per_atom": 0, "magnetic_order": "none"}, "notes_on_the_results": {"notes": ["The bands are r²SCAN's, corrected by a fit to HSE06's own levels at 38 k-points. Near the edges the fit misses a point that is left out of it by about 7 meV, on average.", "The bands have a gap of 1.53 eV, against a gap of 0.78 eV in r²SCAN with spin–orbit coupling.", "Within 0.3 eV of their top, the valence bands have maxima at Γ (one valley), at Γ (one valley, with one spin, 0.09 eV lower), at the zone-boundary point k = (0, 0.5, 0) (one valley, 0.16 eV lower) and at Γ (one valley, 0.28 eV lower). Here k is in the reciprocal axes of the conventional cell. Valleys with a barrier of under 15 meV between them count as one. Where the coupling parts the spins, a valley that is named for a point may lie beside it. Where two bands cross, the interpolation can make the crossing look like a valley.", "The sums count the calculated bands' states within 1.2 eV of the band edges, with BoltzTraP2's limit on the Fermi function's argument (fd._FD_XMAX) set to 60. For the second set, our script finds the mean squared velocity at each energy in bins of 0.005 meV, on up to eight randomly shifted k-meshes.", "BoltzTraP2 interpolated the bands from 439 k-points that symmetry leaves distinct, and misses further points near the edges by about 1 meV. The crystal's lattice planes lie up to 8.0 Å apart, so each k-point near a band edge was put on a line of 12 across the zone, at right angles to those planes. As a check, the sums were repeated with lines of half as many, and with a Fourier series that is smoother from one line to the next, each time with other random shifts. That changes the given tables of Seebeck coefficients and conductivities by 3% or less, with a coefficient's size taken as at least 86 μV/K and at most 500.", "The undoped values hang on the gap, and the coefficient above all on the assumption that electrons and holes have the same relaxation time. At 900 K they hold only for a perfect crystal, since a real one's defects can outnumber so few carriers. At 300 and 600 K so few carriers cross the gap that they aren't given.", "The highest power factor is sought among the dopings of 10¹⁷ to 10²¹ per cm³ that give the coefficient the carriers' own sign, and leave the Fermi level within 0.5 eV of the gap. At 300, 600 and 900 K it is still rising at one of those limits. At 300 K its coefficient is under 100 μV/K in size, so the carriers' own conduction of heat would leave a poor thermoelectric."]}, "run_times": {"this_property": ["r²SCAN+SOC single point with band energies, 12 runs (16 atoms, 54 k-points): from 33 s (bands at 8 k-points) to 4.4 min (bands at 57 k-points) on 16 vCPUs, summing to 21 min.", "Gaussian-process model of a hybrid's correction to the bands, 3 runs: 1 to 2 s each on 4 vCPUs (AMD EPYC), summing to 4 s.", "HSE06+SOC single point with band energies, 5 runs (16 atoms, 18 k-points, bands at 6 k-points, light settings): 3.2 to 7.8 min each on 32 vCPUs (AMD EPYC), summing to 22 min.", "BoltzTraP2, band interpolation and Boltzmann transport, 3 runs (16 atoms, 18 bands): from 25 s to 36 s (both of those: 439 irreducible k-points) on 4 vCPUs (AMD EPYC), summing to 93 s.", "BoltzTraP2, band interpolation and search for valleys (16 atoms, 18 bands, 107 irreducible k-points): 11 s on 4 vCPUs (AMD EPYC).", "Together these used 18 vCPU-hours."]}}